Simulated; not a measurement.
{"formula": "Zn2GeO4", "space_group": "R-3", "property": "relaxed structure and ground state", "method": {"name": "RPBE", "program": "dft", "in_general": "The crystal is relaxed with density functional theory in a plane-wave PAW code, using RPBE, a GGA functional, with spin. DFT starts from a learned potential's guess (PET-MAD or PET-OMat) where that lies near the starting structure, and from the starting structure too where the guess goes far. A few collinear magnetic orders are tried wherever a moment survives, and the relaxation keeps the starting symmetry unless such an order lowers it. All this is at 0 K, for perfectly ordered crystals, without zero-point energy, spin–orbit coupling, a Hubbard U or long-range dispersion forces."}, "structure": {"cell": {"a": 14.614, "c": 9.76}, "sites": [["Zn", "18f", 0.0165, 0.2096, 0.084], ["Zn", "18f", 0.0219, 0.2133, 0.4173], ["Ge", "18f", 0.0158, 0.2113, 0.7501], ["O", "18f", 0.0018, 0.3263, 0.7487], ["O", "18f", 0.0799, 0.2067, 0.9037], ["O", "18f", 0.0832, 0.2071, 0.5986], ["O", "18f", 0.099, 0.2146, 0.2491]], "relaxed_in": "RPBE", "starting_structure": "a measured one from the Crystallography Open Database", "before_relaxation": {"space_group": "R-3", "cell": {"a": 14.27, "c": 9.581}, "sites": [["Zn", "18f", 0.021, 0.215, 0.083], ["Zn", "18f", 0.021, 0.215, 0.417], ["Ge", "18f", 0.021, 0.215, 0.75], ["O", "18f", 0.001, 0.329, 0.75], ["O", "18f", 0.091, 0.221, 0.904], ["O", "18f", 0.091, 0.222, 0.597], ["O", "18f", 0.109, 0.223, 0.25]]}}, "values": {"volume_Å3_per_atom": 14.33, "density_g_per_cm3": 4.43, "formation_energy_eV_per_atom": -1.436, "band_gap_eV": 1.98, "least_direct_gap_eV": 1.98, "magnetic_order": "none"}, "measured": ["Measured at an unlisted temperature: a = 14.270 Å and c = 9.581 Å (Soviet Physics Crystallography 15, 387, 1970; COD 9014631). The relaxed volume is 6.8% larger. In the measured cell, the relaxed fractional coordinates put every atom within 0.19 Å of its measured place."], "notes_on_the_results": {"notes": ["Relaxed Zn₂GeO₄: space group R-3, 42 atoms in the primitive cell, 14.33 Å³ per atom, 4.43 g/cm³", "Neighbours: Zn1 and Zn2 have 4 O at 1.99 to 2.03 Å [ZnO₄ tetrahedron, angles 106 to 118°]. Ge has 4 O (2 at 1.79 and 2 at 1.80 Å) [GeO₄ tetrahedron]. O1, O2, O3 and O4 have 1 Ge at 1.79 to 1.80 Å and 2 Zn at 1.99 to 2.03 Å. The shortest Zn–Ge distance is 3.25 Å and Zn–Zn 3.25 Å.", "DFT ends in this structure both from the starting structure and from a learned potential's guess.", "Formation energy: −1.436 eV per atom, from hcp Zn (space group P6_3/mmc), Ge (space group Fd-3m) and O₂ molecules.", "Magnetism: no moments survive from a start with parallel spins.", "Band gap (RPBE): 1.98 eV, direct, at Γ."]}, "run_times": {"this_calculation": ["The learned potential PET-MAD, first guess at the structure, which DFT may not use (42 atoms): 16 s on 4 vCPUs (AMD EPYC).", "RPBE single point, 3 runs (42 atoms): from 7 s (3×3×3 k-mesh, spin-polarised) to 8 s (4×4×4 k-mesh) on 16 vCPUs (AMD EPYC), summing to 23 s.", "RPBE relaxation, 2 runs (42 atoms, 3×3×3 k-mesh): 15 s (6 steps) and 25 s (5 steps) on 16 vCPUs (Intel Xeon).", "RPBE single point with band energies (42 atoms, 3×3×3 k-mesh, bands at 47 k-points): 18 s on 16 vCPUs (Intel Xeon).", "RPBE single point with band energies (42 atoms, 3×3×3 k-mesh, bands at 3 k-points): 11 s on 4 vCPUs (AMD EPYC).", "Together these used 23 vCPU-minutes."]}}